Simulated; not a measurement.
{"material": "amorphous SiO₂/largely crystalline HfO₂ with an oxide layer of 75% Ga and 25% Al", "family": "dipole layers between amorphous silica and largely crystalline hafnia", "design": {"dopant": "Al", "codopant": "Ga", "share": 75}, "added_cations_1e14_per_cm2": {"Al": 1.81, "Ga": 5.44}, "method": "Learned potentials made this structure. NEP89 quenched the two films, and PET-MAD relaxed them, and then, with every mass set to 25 u, melted the middle of the stack at 5000 K, held it at 3200 K for 4.5 ps, cooled it to 1400 K in 9 ps and then to 100 K, and relaxed it. r²SCAN at 500 eV (PAW, Γ point, dipole correction) then relaxed it for up to 12 steps, towards 0.12 eV/Å. Atoms tagged 0 stayed where the potentials put them, and those tagged 2 moved as one body. The undoped stacks' and crystalline oxides' values were calculated beforehand in the DFT code, with the same PAW files. A threshold shift is the vacuum step of a blank, which is the same stack with a layer of HfO₂, less this stack's.", "check_against_measurements": "This method missed its check: for six elements, differences between mean shifts were 0.32 V off, where 0.25 was allowed and predicting no change gives 0.44. That supports a large change's direction, and not its size. The other quantities are unchecked. Measured with Al alone, in other stacks: +40 mV for each 10¹⁴/cm² (Suarez-Segovia et al., IEEE Electron Device Letters), and +0.12 V for 0.56 nm of its oxide (Zheng et al., IEEE Transactions on Electron Devices, 2022). No measured shift was compared for Ga.", "limits": "There is no silicon channel, gate metal or fixed charge, and the layer was put at the interface by hand. The potentials have no explicit long-range electrostatics. PET-MAD's energies favour large dipoles more than r²SCAN's do, so it probably exaggerates differences between layers. The slab's free faces can set its gap. The melt's height is fixed by an assumed volume for each oxide, which the added thickness mostly repeats.", "note": "This is one small glass. Its step scatters from glass to glass by 0.6 to 1.2 V, depending on the layer, so only the mean of many is a prediction. A state's shares are as the DFT code divides it among the atoms, and another division would give other shares.", "zero_of_the_shifts": "The blank only adds HfO₂ to HfO₂, which should shift nothing, yet its vacuum step lies 0.26 ± 0.05 V from that of the stack with no layer, for an unknown cause. So the zero of these shifts is unsure by about that much, and those from the blank were mostly more negative than the measured ones.", "threshold_shift_of_all_cells_V": {"mean": 0.098, "standard_error": 0.073, "cells": 128, "mean_from_the_stack_with_no_layer": 0.363}, "r2SCAN": {"vacuum_step_hafnia_less_silica_eV": -0.177, "slab_gap_eV": 3.637, "highest_filled_state_shares": {"Si": 0.0, "O": 0.95, "Hf": 0.04, "Ga": 0.0, "Al": 0.0}, "lowest_empty_state_shares": {"Si": 0.07, "O": 0.58, "Hf": 0.02, "Ga": 0.31, "Al": 0.02}, "threshold_shift_V": -1.656, "largest_force_left_eV_per_angstrom": 0.085, "dopants": {"Al": {"effective_coordination_number": 3.87, "oxygen_bond_angstrom": 1.781, "share_of_its_oxygens_on_Si": 0.5, "share_of_its_oxygens_on_Hf": 0.38}, "Ga": {"effective_coordination_number": 3.49, "oxygen_bond_angstrom": 1.828, "share_of_its_oxygens_on_Si": 0.58, "share_of_its_oxygens_on_Hf": 0.37}}, "Si_O_Si_bridges": 39, "oxygens_on_one_Si": 18, "O_O_bonds": 0}, "structure_from_the_learned_potentials": {"cell_angstrom": [10.5, 10.5, 29.0], "elements": "Si O O O O Si O Si O O O O O O O O Si O O O O Si Si O Si Si Si Si O O O O O O O O O Si O O O Si Si O O O Si O Si Si Si Si O O Si O O O O O O O Si Si O O Si Si O Si O O Hf O O O Hf O O Hf O Hf Hf Hf O O O Hf Hf Hf O O O O O O O O O O O Hf O Hf Hf O O O Hf Hf O Hf O Hf O O O O O Hf Hf O O O O O Hf O O O O Hf Hf O Hf O O O O O O O Hf Hf O O Ga Ga Al Ga O O Al O Ga O O O O Ga O Ga O O", "tags": "11111001100110100000000001110111011111111100100110011011011010110000000121211111112121121212121212212222112111111121222221222111221221112222122211111111111111111111", "positions_angstrom": [[1.947, 9.472, 11.375], [6.511, 6.154, 12.057], [9.695, 6.82, 11.08], [2.786, 8.118, 11.065], [4.323, 0.084, 10.665], [8.188, 0.898, 6.997], [1.486, 5.811, 5.348], [5.739, 9.864, 14.795], [1.762, 6.1, 12.386], [5.612, 6.841, 7.344], [10.018, 4.666, 8.607], [0.277, 3.956, 10.908], [0.134, 3.338, 15.229], [2.063, 1.444, 7.968], [8.856, 9.231, 10.506], [3.98, 1.221, 6.019], [5.26, 0.381, 6.59], [0.76, 6.857, 7.663], [5.217, 0.581, 8.19], [10.128, 4.132, 6.101], [8.543, 2.496, 7.323], [6.962, 6.324, 8.143], [1.515, 7.2, 6.257], [6.756, 0.891, 6.185], [4.861, 9.972, 9.298], [2.682, 6.536, 11.016], [0.199, 2.396, 11.169], [6.53, 4.038, 15.226], [9.312, 0.175, 6.022], [0.508, 9.02, 11.972], [3.59, 7.293, 17.715], [4.007, 2.174, 12.669], [3.102, 7.544, 6.47], [4.925, 0.766, 14.9], [5.542, 3.815, 11.217], [2.67, 10.277, 12.572], [6.327, 9.435, 9.988], [1.757, 2.993, 14.954], [1.739, 10.234, 9.98], [10.422, 1.588, 9.734], [6.413, 5.583, 9.477], [5.49, 2.796, 12.481], [1.259, 4.335, 6.061], [4.125, 8.691, 8.605], [1.626, 5.925, 9.916], [7.865, 5.227, 7.277], [2.407, 1.551, 6.337], [2.146, 4.211, 13.959], [2.059, 5.821, 14.095], [0.943, 5.465, 8.484], [9.067, 4.085, 7.356], [7.803, 9.162, 9.299], [6.028, 2.964, 16.343], [0.387, 9.993, 7.887], [9.585, 8.366, 11.662], [8.166, 3.798, 15.081], [1.448, 0.438, 5.641], [9.683, 2.16, 12.434], [3.432, 6.373, 14.648], [7.754, 7.709, 8.576], [1.706, 1.953, 11.533], [8.077, 10.421, 8.342], [5.681, 5.381, 10.913], [2.611, 1.387, 12.728], [0.643, 8.482, 5.704], [5.111, 9.277, 6.265], [0.287, 9.986, 6.264], [4.492, 8.036, 7.149], [2.027, 2.975, 5.604], [0.948, 0.635, 8.888], [1.867, 4.512, 7.564], [1.82, 1.627, 14.119], [8.417, 9.643, 22.114], [8.92, 3.786, 17.817], [4.536, 9.636, 23.6], [3.458, 4.42, 18.2], [9.95, 0.897, 19.483], [5.992, 0.933, 17.779], [5.982, 9.551, 19.39], [2.102, 6.023, 18.459], [0.783, 6.303, 14.913], [4.718, 7.925, 19.447], [0.583, 0.882, 23.211], [2.198, 2.672, 18.266], [7.302, 0.894, 21.831], [8.663, 6.085, 19.752], [9.408, 5.085, 12.95], [5.834, 0.889, 23.224], [7.476, 6.269, 18.074], [3.174, 6.128, 22.12], [3.347, 2.516, 19.989], [1.728, 9.63, 23.638], [6.206, 5.57, 15.704], [4.537, 6.131, 23.602], [3.412, 6.209, 20.039], [1.729, 6.127, 23.639], [8.537, 0.826, 18.023], [6.982, 6.143, 23.652], [1.732, 2.628, 23.638], [0.777, 7.399, 17.774], [4.587, 4.387, 21.636], [0.585, 7.88, 23.215], [4.583, 0.884, 21.639], [0.584, 4.38, 23.214], [7.259, 2.553, 18.275], [3.532, 1.142, 17.833], [4.54, 2.639, 23.593], [5.858, 2.579, 19.724], [4.725, 6.986, 16.06], [10.021, 7.934, 19.48], [0.684, 6.04, 19.884], [4.684, 0.779, 19.506], [6.528, 4.492, 18.264], [10.018, 4.311, 19.53], [9.83, 0.894, 21.627], [4.719, 8.715, 15.314], [9.834, 7.888, 21.631], [4.587, 7.879, 21.642], [9.787, 9.643, 23.585], [5.833, 4.39, 23.226], [8.42, 6.143, 22.12], [3.509, 9.6, 19.987], [7.305, 7.891, 21.834], [6.983, 2.641, 23.646], [6.979, 9.641, 23.643], [8.622, 8.124, 18.025], [4.945, 4.484, 19.581], [8.816, 9.657, 20.073], [2.056, 0.88, 21.823], [9.788, 6.138, 23.593], [8.598, 2.632, 19.989], [8.418, 2.644, 22.115], [3.173, 9.63, 22.121], [0.569, 9.664, 19.003], [7.27, 9.691, 17.775], [5.95, 6.33, 19.691], [9.831, 4.391, 21.63], [2.06, 7.878, 21.83], [7.304, 4.396, 21.836], [2.056, 4.379, 21.825], [0.739, 1.286, 17.638], [9.79, 2.639, 23.587], [5.836, 7.887, 23.229], [3.172, 2.631, 22.116], [6.507, 1.599, 12.153], [6.044, 9.483, 13.246], [9.346, 3.373, 13.729], [0.713, 10.045, 17.182], [0.132, 5.454, 11.655], [10.38, 7.391, 16.137], [0.076, 9.17, 15.801], [9.113, 6.053, 16.52], [9.843, 4.416, 16.475], [4.136, 5.928, 10.883], [8.158, 6.419, 12.617], [7.013, 9.801, 15.81], [2.758, 2.859, 16.186], [5.878, 3.684, 13.788], [8.698, 8.1, 12.994], [4.659, 1.66, 16.425], [0.678, 2.672, 19.708], [5.742, 10.497, 11.838], [0.838, 4.472, 17.697], [6.129, 7.71, 17.532]]}, "structure_after_r2SCAN": {"cell_angstrom": [10.5, 10.5, 29.0], "elements": "Si O O O O Si O Si O O O O O O O O Si O O O O Si Si O Si Si Si Si O O O O O O O O O Si O O O Si Si O O O Si O Si Si Si Si O O Si O O O O O O O Si Si O O Si Si O Si O O Hf O O O Hf O O Hf O Hf Hf Hf O O O Hf Hf Hf O O O O O O O O O O O Hf O Hf Hf O O O Hf Hf O Hf O Hf O O O O O Hf Hf O O O O O Hf O O O O Hf Hf O Hf O O O O O O O Hf Hf O O Ga Ga Al Ga O O Al O Ga O O O O Ga O Ga O O", "tags": "11111001100110100000000001110111011111111100100110011011011010110000000121211111112121121212121212212222112111111121222221222111221221112222122211111111111111111111", "positions_angstrom": [[1.912, 9.376, 11.331], [6.501, 6.007, 12.058], [9.707, 6.724, 11.063], [2.745, 8.03, 11.011], [4.315, 0.084, 10.65], [8.188, 0.898, 6.997], [1.486, 5.811, 5.348], [5.663, 9.546, 14.699], [1.754, 5.976, 12.351], [5.612, 6.841, 7.344], [10.018, 4.666, 8.607], [0.291, 3.88, 10.898], [-0.061, 3.079, 15.13], [2.063, 1.444, 7.968], [8.838, 9.161, 10.521], [3.98, 1.221, 6.019], [5.26, 0.381, 6.59], [0.76, 6.857, 7.663], [5.217, 0.581, 8.19], [10.128, 4.132, 6.101], [8.543, 2.496, 7.323], [6.962, 6.324, 8.143], [1.515, 7.2, 6.257], [6.756, 0.891, 6.185], [4.861, 9.972, 9.298], [2.672, 6.45, 11.006], [0.143, 2.32, 11.129], [6.385, 3.79, 15.179], [9.312, 0.175, 6.022], [0.481, 8.939, 11.948], [3.382, 6.985, 17.577], [3.895, 2.089, 12.64], [3.102, 7.544, 6.47], [4.786, 0.416, 14.795], [5.461, 3.723, 11.15], [2.685, 10.141, 12.518], [6.323, 9.426, 9.967], [1.555, 2.765, 14.859], [1.712, 10.178, 9.954], [10.38, 1.566, 9.669], [6.414, 5.556, 9.466], [5.369, 2.719, 12.429], [1.259, 4.335, 6.061], [4.125, 8.691, 8.605], [1.649, 5.858, 9.887], [7.865, 5.227, 7.277], [2.407, 1.551, 6.337], [1.877, 3.945, 13.78], [2.001, 5.545, 14.022], [0.943, 5.465, 8.484], [9.067, 4.085, 7.356], [7.803, 9.159, 9.303], [5.877, 2.647, 16.212], [0.387, 9.993, 7.887], [9.568, 8.262, 11.655], [7.997, 3.545, 14.971], [1.448, 0.438, 5.641], [9.555, 2.047, 12.306], [3.44, 5.892, 14.562], [7.754, 7.709, 8.576], [1.616, 1.795, 11.508], [8.077, 10.421, 8.342], [5.662, 5.296, 10.888], [2.536, 1.238, 12.696], [0.643, 8.482, 5.704], [5.111, 9.277, 6.265], [0.287, 9.986, 6.264], [4.492, 8.036, 7.149], [2.027, 2.975, 5.604], [0.948, 0.635, 8.888], [1.867, 4.512, 7.564], [1.69, 1.383, 14.06], [8.174, 9.3, 21.991], [8.68, 3.514, 17.705], [4.293, 9.293, 23.477], [3.25, 4.099, 18.127], [9.752, 0.587, 19.37], [5.807, 0.601, 17.696], [5.758, 9.238, 19.317], [1.9, 5.705, 18.351], [0.782, 6.115, 14.848], [4.502, 7.611, 19.34], [0.339, 0.538, 23.088], [1.986, 2.352, 18.132], [7.059, 0.551, 21.708], [8.452, 5.746, 19.612], [9.345, 4.947, 12.928], [5.59, 0.546, 23.101], [7.248, 5.926, 17.925], [2.931, 5.784, 21.997], [3.094, 2.131, 19.861], [1.484, 9.286, 23.515], [6.136, 5.295, 15.783], [4.293, 5.787, 23.478], [3.203, 5.9, 19.919], [1.485, 5.783, 23.515], [8.355, 0.531, 17.913], [6.738, 5.799, 23.529], [1.488, 2.284, 23.514], [0.584, 7.106, 17.694], [4.343, 4.043, 21.513], [0.341, 7.536, 23.092], [4.339, 0.541, 21.516], [0.34, 4.036, 23.091], [7.054, 2.234, 18.213], [3.343, 0.847, 17.658], [4.296, 2.295, 23.47], [5.621, 2.242, 19.633], [4.594, 6.7, 15.991], [9.798, 7.587, 19.367], [0.485, 5.708, 19.786], [4.442, 0.457, 19.393], [6.307, 4.145, 18.197], [9.801, 4.006, 19.425], [9.586, 0.55, 21.504], [4.639, 8.332, 15.05], [9.59, 7.544, 21.508], [4.343, 7.535, 21.519], [9.543, 9.299, 23.462], [5.59, 4.046, 23.103], [8.176, 5.799, 21.996], [3.274, 9.27, 19.85], [7.061, 7.547, 21.711], [6.739, 2.297, 23.523], [6.736, 9.297, 23.52], [8.425, 7.749, 17.896], [4.736, 4.172, 19.482], [8.548, 9.319, 19.908], [1.812, 0.536, 21.7], [9.544, 5.794, 23.47], [8.375, 2.306, 19.872], [8.174, 2.3, 21.992], [2.929, 9.287, 21.998], [0.338, 9.345, 18.91], [7.121, 9.361, 17.775], [5.745, 6.016, 19.555], [9.588, 4.048, 21.507], [1.817, 7.534, 21.707], [7.061, 4.052, 21.712], [1.813, 4.035, 21.702], [0.557, 0.956, 17.517], [9.547, 2.296, 23.464], [5.592, 7.543, 23.106], [2.929, 2.287, 21.993], [6.425, 1.541, 12.164], [6.092, 9.304, 13.145], [9.192, 3.194, 13.638], [0.542, 9.713, 17.094], [0.097, 5.348, 11.681], [10.226, 7.094, 16.035], [-0.081, 8.867, 15.697], [8.976, 5.752, 16.342], [9.649, 4.112, 16.394], [4.14, 5.885, 10.865], [8.131, 6.303, 12.635], [6.863, 9.473, 15.784], [2.534, 2.702, 16.096], [5.691, 3.621, 13.736], [8.692, 7.973, 12.987], [4.576, 1.289, 16.338], [0.447, 2.356, 19.575], [5.711, 10.421, 11.846], [0.619, 4.17, 17.596], [5.926, 7.43, 17.454]]}, "run_times": ["melt and quench of 2 cells with the learned potential PET-MAD, 64 runs (164 atoms): 2,758 to 4,999 s each on 4 vCPUs (AMD EPYC, Intel Xeon).", "r²SCAN relaxation, 128 runs (164 atoms): 114 to 558 s each on 16 vCPUs (AMD EPYC, Intel Xeon).", "HSE06 single point, 4 runs (164 atoms): 427 to 525 s each on 16 vCPUs (AMD EPYC)."]}